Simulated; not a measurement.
{"material": "amorphous Sc₀.₇Ge₀.₃O₁.₆₅ on GaN", "family": "amorphous insulators on GaN and silicon carbide", "design": {"channel": "GaN", "host": "Sc", "guest": "Ge", "share": 0.3, "nitrogen": 0}, "what": "one periodic stack of amorphous Sc₀.₇Ge₀.₃O₁.₆₅ and GaN(0001), with two interfaces", "formula": "Ga120Sc30Ge13H18N120O80", "method": "Quenched from the melt with the learned potential PET-MAD, and partly relaxed in r²SCAN with the channel's inner planes held. The barriers use this stack's line-up, HSE06 edges for the channel, and dielectric-dependent PBE0 edges for the vibrating glass. The channel is two mirrored halves, whose backs are capped with hydrogen and face each other across a gap.", "check_against_measurements": {"summary": "Barriers for holes were compared with 18 photoemission values from three groups, mostly of simple oxides on GaN. A change of insulator within one group's values was 0.63 eV off, against 1.03 eV for predicting no change, but among the metal oxides alone it was hardly better than predicting no change. Barriers for electrons failed the same check (1.6 eV off, no better than no change), and oxynitrides, the interface's own dipole and the other properties are unchecked.", "properties": {"barrier for holes": {"bar": "missed, with an error in a change of 0.63 eV, where 0.5 was allowed and predicting no change gives 1.03", "least_change_taken_as_resolved": "0.65 eV"}}, "failed": {"barrier for electrons": "an error in a change of 1.63 eV, against a bar of 0.50 and 1.60 for predicting no change"}}, "known_limit": "Against 12 measured cases on GaN and SiC, ten of this method's conduction edges were within about 0.8 eV, as often high as low. MgO's was about 3 eV too low, and that of an oxide of Al and Ti 1.5 eV too high. So a change in the barrier for electrons between insulators was no better than predicting none.", "caveats": ["By our own rule, a cell is partly crystallised if its cations' strongest Bragg peak is over half a perfect crystal's. Glassy ones have 0.15 to 0.4 of it, and some lie between.", "The hybrid's gaps of these glasses can miss those of real films by about 2 eV either way. Silica's is 9.9 eV against a measured 8.9 (Afanas'ev and Stesmans, 2000), and MgO's barriers on GaN are 2.3 eV for holes and 0.1 for electrons, against a measured 1.2 and 2.8 (Supardan and colleagues, 2019)."], "quench_ps": 13.8, "partly_crystallised": false, "strongest_bragg_peak_of_the_cations": 0.299, "barriers_ev": {"electrons": 1.486, "holes": 1.341}, "r2scan_gap_at_one_k_point_ev": 1.924, "largest_force_left_ev_angstrom": 0.118, "structure_from_learned_potential": {"lattice_angstrom": [[9.567, 5.524, 0.0], [-9.567, 5.524, 0.0], [0.0, 0.0, 45.718]], "sites_fractional": [["Ga", 0.0074, 0.501, 0.6111], ["Ga", 0.1665, 0.8298, 0.6166], ["Ga", 0.9991, 0.9993, 0.6128], ["Ga", 0.1655, 0.3295, 0.6129], ["Ga", 0.3314, 0.6652, 0.6133], ["Ga", 0.333, 0.1632, 0.6159], ["Ga", 0.5005, 0.4977, 0.6134], ["Ga", 0.6645, 0.8325, 0.6128], ["Ga", 0.4964, 0.9978, 0.6166], ["Ga", 0.6672, 0.3336, 0.6145], ["Ga", 0.8354, 0.6677, 0.6143], ["Ga", 0.8318, 0.1696, 0.6141], ["N", 0.17, 0.6704, 0.599], ["N", 0.3307, 0.9967, 0.6012], ["N", 0.1691, 0.1638, 0.5993], ["N", 0.3344, 0.5002, 0.5997], ["N", 0.4979, 0.8329, 0.6001], ["N", 0.4987, 0.3302, 0.6004], ["N", 0.6671, 0.6659, 0.5998], ["N", 0.8307, 0.0005, 0.5997], ["N", 0.6616, 0.1641, 0.6006], ["N", 0.8359, 0.5005, 0.6002], ["N", 0.0027, 0.8327, 0.6004], ["N", 0.0001, 0.3301, 0.5986], ["Ga", 0.1676, 0.6683, 0.5566], ["Ga", 0.3329, 0.9994, 0.5581], ["Ga", 0.1677, 0.1662, 0.557], ["Ga", 0.3336, 0.5002, 0.557], ["Ga", 0.4996, 0.8339, 0.5573], ["Ga", 0.4994, 0.3322, 0.5574], ["Ga", 0.6669, 0.6666, 0.557], ["Ga", 0.8331, 0.0005, 0.557], ["Ga", 0.6654, 0.1658, 0.5577], ["Ga", 0.8332, 0.5, 0.5572], ["Ga", 0.0011, 0.8332, 0.5575], ["Ga", 0.9999, 0.3322, 0.5564], ["N", 0.0, 0.5, 0.5429], ["N", 0.1667, 0.8333, 0.5429], ["N", 0.0, 0.0, 0.5429], ["N", 0.1667, 0.3333, 0.5429], ["N", 0.3333, 0.6667, 0.5429], ["N", 0.3333, 0.1667, 0.5429], ["N", 0.5, 0.5, 0.5429], ["N", 0.6667, 0.8333, 0.5429], ["N", 0.5, 0.0, 0.5429], ["N", 0.6667, 0.3333, 0.5429], ["N", 0.8333, 0.6667, 0.5429], ["N", 0.8333, 0.1667, 0.5429], ["Ga", 0.0, 0.5, 0.5001], ["Ga", 0.1667, 0.8333, 0.5001], ["Ga", 0.0, 0.0, 0.5001], ["Ga", 0.1667, 0.3333, 0.5001], ["Ga", 0.3333, 0.6667, 0.5001], ["Ga", 0.3333, 0.1667, 0.5001], ["Ga", 0.5, 0.5, 0.5001], ["Ga", 0.6667, 0.8333, 0.5001], ["Ga", 0.5, 0.0, 0.5001], ["Ga", 0.6667, 0.3333, 0.5001], ["Ga", 0.8333, 0.6667, 0.5001], ["Ga", 0.8333, 0.1667, 0.5001], ["N", 0.1667, 0.6667, 0.4861], ["N", 0.3333, 1.0, 0.4861], ["N", 0.1667, 0.1667, 0.4861], ["N", 0.3333, 0.5, 0.4861], ["N", 0.5, 0.8333, 0.4861], ["N", 0.5, 0.3333, 0.4861], ["N", 0.6667, 0.6667, 0.4861], ["N", 0.8333, 1.0, 0.4861], ["N", 0.6667, 0.1667, 0.4861], ["N", 0.8333, 0.5, 0.4861], ["N", 0.0, 0.8333, 0.4861], ["N", 1.0, 0.3333, 0.4861], ["Ga", 0.1667, 0.6667, 0.4433], ["Ga", 0.3333, 1.0, 0.4433], ["Ga", 0.1667, 0.1667, 0.4433], ["Ga", 0.3333, 0.5, 0.4433], ["Ga", 0.5, 0.8333, 0.4433], ["Ga", 0.5, 0.3333, 0.4433], ["Ga", 0.6667, 0.6667, 0.4433], ["Ga", 0.8333, 1.0, 0.4433], ["Ga", 0.6667, 0.1667, 0.4433], ["Ga", 0.8333, 0.5, 0.4433], ["Ga", 0.0, 0.8333, 0.4433], ["Ga", 1.0, 0.3333, 0.4433], ["N", 0.0, 0.5, 0.4293], ["N", 0.1667, 0.8333, 0.4293], ["N", 0.0, 0.0, 0.4293], ["N", 0.1667, 0.3333, 0.4293], ["N", 0.3333, 0.6667, 0.4293], ["N", 0.3333, 0.1667, 0.4293], ["N", 0.5, 0.5, 0.4293], ["N", 0.6667, 0.8333, 0.4293], ["N", 0.5, 0.0, 0.4293], ["N", 0.6667, 0.3333, 0.4293], ["N", 0.8333, 0.6667, 0.4293], ["N", 0.8333, 0.1667, 0.4293], ["Ga", 0.0, 0.5, 0.3865], ["Ga", 0.1667, 0.8333, 0.3865], ["Ga", 0.0, 0.0, 0.3865], ["Ga", 0.1667, 0.3333, 0.3865], ["Ga", 0.3333, 0.6667, 0.3865], ["Ga", 0.3333, 0.1667, 0.3865], ["Ga", 0.5, 0.5, 0.3865], ["Ga", 0.6667, 0.8333, 0.3865], ["Ga", 0.5, 0.0, 0.3865], ["Ga", 0.6667, 0.3333, 0.3865], ["Ga", 0.8333, 0.6667, 0.3865], ["Ga", 0.8333, 0.1667, 0.3865], ["N", 0.1667, 0.6667, 0.3725], ["N", 0.3333, 1.0, 0.3725], ["N", 0.1667, 0.1667, 0.3725], ["N", 0.3333, 0.5, 0.3725], ["N", 0.5, 0.8333, 0.3725], ["N", 0.5, 0.3333, 0.3725], ["N", 0.6667, 0.6667, 0.3725], ["N", 0.8333, 1.0, 0.3725], ["N", 0.6667, 0.1667, 0.3725], ["N", 0.8333, 0.5, 0.3725], ["N", 0.0, 0.8333, 0.3725], ["N", 1.0, 0.3333, 0.3725], ["H", 0.3333, 1.0, 0.3502], ["H", 0.1667, 0.1667, 0.3502], ["H", 0.3333, 0.5, 0.3502], ["H", 0.5, 0.8333, 0.3502], ["H", 0.6667, 0.6667, 0.3502], ["H", 0.6667, 0.1667, 0.3502], ["H", 0.8333, 0.5, 0.3502], ["H", 0.0, 0.8333, 0.3502], ["H", 1.0, 0.3333, 0.3502], ["Ga", 0.0008, 0.4961, 0.0036], ["Ga", 0.1661, 0.8315, 0.002], ["Ga", 0.9948, 0.9964, 0.0027], ["Ga", 0.1674, 0.3301, 0.0025], ["Ga", 0.3346, 0.6652, 0.001], ["Ga", 0.3306, 0.1624, 0.9991], ["Ga", 0.4984, 0.4957, 0.9994], ["Ga", 0.6675, 0.8318, 0.9999], ["Ga", 0.5036, 0.9982, 0.9994], ["Ga", 0.665, 0.3359, 0.9965], ["Ga", 0.8384, 0.6653, 0.0016], ["Ga", 0.8304, 0.1658, 0.9982], ["N", 0.1669, 0.6644, 0.0155], ["N", 0.3355, 0.9985, 0.0133], ["N", 0.1657, 0.1628, 0.0149], ["N", 0.334, 0.498, 0.0144], ["N", 0.5014, 0.8309, 0.0144], ["N", 0.4986, 0.3284, 0.013], ["N", 0.6681, 0.6633, 0.0132], ["N", 0.8305, 0.0016, 0.0145], ["N", 0.6658, 0.1703, 0.0126], ["N", 0.8315, 0.4955, 0.014], ["N", 0.0007, 0.8331, 0.0155], ["N", 0.9983, 0.3279, 0.0143], ["Ga", 0.1673, 0.6667, 0.0576], ["Ga", 0.3344, 0.0005, 0.0564], ["Ga", 0.1672, 0.1661, 0.0573], ["Ga", 0.334, 0.5001, 0.057], ["Ga", 0.5005, 0.8334, 0.0568], ["Ga", 0.5003, 0.3324, 0.056], ["Ga", 0.6665, 0.6663, 0.0564], ["Ga", 0.8325, 0.0007, 0.0569], ["Ga", 0.6667, 0.1679, 0.0558], ["Ga", 0.8319, 0.4986, 0.0569], ["Ga", 0.0002, 0.8333, 0.0577], ["Ga", 0.9991, 0.3315, 0.0572], ["N", 0.0, 0.5, 0.0708], ["N", 0.1667, 0.8333, 0.0708], ["N", 0.0, 0.0, 0.0708], ["N", 0.1667, 0.3333, 0.0708], ["N", 0.3333, 0.6667, 0.0708], ["N", 0.3333, 0.1667, 0.0708], ["N", 0.5, 0.5, 0.0708], ["N", 0.6667, 0.8333, 0.0708], ["N", 0.5, 0.0, 0.0708], ["N", 0.6667, 0.3333, 0.0708], ["N", 0.8333, 0.6667, 0.0708], ["N", 0.8333, 0.1667, 0.0708], ["Ga", 0.0, 0.5, 0.1136], ["Ga", 0.1667, 0.8333, 0.1136], ["Ga", 0.0, 0.0, 0.1136], ["Ga", 0.1667, 0.3333, 0.1136], ["Ga", 0.3333, 0.6667, 0.1136], ["Ga", 0.3333, 0.1667, 0.1136], ["Ga", 0.5, 0.5, 0.1136], ["Ga", 0.6667, 0.8333, 0.1136], ["Ga", 0.5, 0.0, 0.1136], ["Ga", 0.6667, 0.3333, 0.1136], ["Ga", 0.8333, 0.6667, 0.1136], ["Ga", 0.8333, 0.1667, 0.1136], ["N", 0.1667, 0.6667, 0.1276], ["N", 0.3333, 1.0, 0.1276], ["N", 0.1667, 0.1667, 0.1276], ["N", 0.3333, 0.5, 0.1276], ["N", 0.5, 0.8333, 0.1276], ["N", 0.5, 0.3333, 0.1276], ["N", 0.6667, 0.6667, 0.1276], ["N", 0.8333, 1.0, 0.1276], ["N", 0.6667, 0.1667, 0.1276], ["N", 0.8333, 0.5, 0.1276], ["N", 0.0, 0.8333, 0.1276], ["N", 1.0, 0.3333, 0.1276], ["Ga", 0.1667, 0.6667, 0.1704], ["Ga", 0.3333, 1.0, 0.1704], ["Ga", 0.1667, 0.1667, 0.1704], ["Ga", 0.3333, 0.5, 0.1704], ["Ga", 0.5, 0.8333, 0.1704], ["Ga", 0.5, 0.3333, 0.1704], ["Ga", 0.6667, 0.6667, 0.1704], ["Ga", 0.8333, 1.0, 0.1704], ["Ga", 0.6667, 0.1667, 0.1704], ["Ga", 0.8333, 0.5, 0.1704], ["Ga", 0.0, 0.8333, 0.1704], ["Ga", 1.0, 0.3333, 0.1704], ["N", 0.0, 0.5, 0.1844], ["N", 0.1667, 0.8333, 0.1844], ["N", 0.0, 0.0, 0.1844], ["N", 0.1667, 0.3333, 0.1844], ["N", 0.3333, 0.6667, 0.1844], ["N", 0.3333, 0.1667, 0.1844], ["N", 0.5, 0.5, 0.1844], ["N", 0.6667, 0.8333, 0.1844], ["N", 0.5, 0.0, 0.1844], ["N", 0.6667, 0.3333, 0.1844], ["N", 0.8333, 0.6667, 0.1844], ["N", 0.8333, 0.1667, 0.1844], ["Ga", 0.0, 0.5, 0.2272], ["Ga", 0.1667, 0.8333, 0.2272], ["Ga", 0.0, 0.0, 0.2272], ["Ga", 0.1667, 0.3333, 0.2272], ["Ga", 0.3333, 0.6667, 0.2272], ["Ga", 0.3333, 0.1667, 0.2272], ["Ga", 0.5, 0.5, 0.2272], ["Ga", 0.6667, 0.8333, 0.2272], ["Ga", 0.5, 0.0, 0.2272], ["Ga", 0.6667, 0.3333, 0.2272], ["Ga", 0.8333, 0.6667, 0.2272], ["Ga", 0.8333, 0.1667, 0.2272], ["N", 0.1667, 0.6667, 0.2412], ["N", 0.3333, 1.0, 0.2412], ["N", 0.1667, 0.1667, 0.2412], ["N", 0.3333, 0.5, 0.2412], ["N", 0.5, 0.8333, 0.2412], ["N", 0.5, 0.3333, 0.2412], ["N", 0.6667, 0.6667, 0.2412], ["N", 0.8333, 1.0, 0.2412], ["N", 0.6667, 0.1667, 0.2412], ["N", 0.8333, 0.5, 0.2412], ["N", 0.0, 0.8333, 0.2412], ["N", 1.0, 0.3333, 0.2412], ["H", 0.3333, 1.0, 0.2635], ["H", 0.1667, 0.1667, 0.2635], ["H", 0.3333, 0.5, 0.2635], ["H", 0.5, 0.8333, 0.2635], ["H", 0.6667, 0.6667, 0.2635], ["H", 0.6667, 0.1667, 0.2635], ["H", 0.8333, 0.5, 0.2635], ["H", 0.0, 0.8333, 0.2635], ["H", 1.0, 0.3333, 0.2635], ["O", 0.1904, 0.5221, 0.8161], ["Sc", 0.062, 0.3138, 0.7257], ["Ge", 0.5242, 0.0759, 0.8173], ["Ge", 0.1199, 0.4996, 0.7788], ["O", 0.46, 0.7029, 0.8529], ["O", 0.0054, 0.9706, 0.8267], ["O", 0.5509, 0.9951, 0.8502], ["O", 0.8059, 0.7095, 0.8051], ["Sc", 0.8386, 0.0236, 0.6743], ["Ge", 0.14, 0.1505, 0.948], ["O", 0.4667, 0.966, 0.6566], ["O", 0.7766, 0.7747, 0.8625], ["O", 0.7759, 0.9088, 0.9065], ["O", 0.8273, 0.29, 0.7122], ["O", 0.019, 0.3479, 0.9133], ["Sc", 0.1765, 0.4938, 0.9383], ["O", 0.8066, 0.1726, 0.958], ["O", 0.2654, 0.3058, 0.811], ["Sc", 0.3867, 0.8384, 0.8724], ["O", 0.658, 0.986, 0.7078], ["Sc", 0.7619, 0.149, 0.858], ["O", 0.6573, 0.6152, 0.9168], ["Sc", 0.6748, 0.9903, 0.9326], ["O", 0.1578, 0.7106, 0.8632], ["O", 0.5103, 0.9757, 0.9596], ["O", 0.8291, 0.1866, 0.6543], ["Sc", 0.1619, 0.159, 0.6779], ["O", 0.2106, 0.6663, 0.764], ["O", 0.4791, 0.3131, 0.9081], ["O", 0.041, 0.4966, 0.6504], ["O", 0.4389, 0.9217, 0.7963], ["O", 0.8987, 0.939, 0.7649], ["O", 0.1418, 0.1908, 0.7425], ["Sc", 0.8599, 0.3814, 0.673], ["O", 0.997, 0.8191, 0.9023], ["Sc", 0.1123, 0.9798, 0.7433], ["O", 0.1926, 0.3226, 0.6518], ["Sc", 0.7236, 0.8655, 0.7378], ["Sc", 0.5123, 0.3247, 0.6815], ["O", 0.6057, 0.4945, 0.8344], ["Ge", 0.017, 0.6504, 0.9452], ["O", 0.5218, 0.1598, 0.7028], ["Sc", 0.7938, 0.3235, 0.7764], ["O", 0.5107, 0.4976, 0.6545], ["O", 0.9921, 0.1537, 0.6992], ["O", 0.0049, 0.4937, 0.962], ["Ge", 0.6594, 0.1449, 0.7188], ["O", 0.1603, 0.8027, 0.6583], ["Ge", 0.265, 0.2767, 0.7708], ["O", 0.965, 0.5057, 0.7965], ["O", 0.1751, 0.4915, 0.7004], ["O", 0.8817, 0.6796, 0.9613], ["Ge", 0.8667, 0.8965, 0.8019], ["O", 0.664, 0.6585, 0.7523], ["O", 0.2855, 0.9629, 0.7367], ["Ge", 0.0169, 0.6837, 0.8869], ["Ge", 0.0499, 0.31, 0.8773], ["Ge", 0.767, 0.6399, 0.8415], ["O", 0.803, 0.8405, 0.7014], ["Sc", 0.0321, 0.5381, 0.8356], ["O", 0.341, 0.1527, 0.6575], ["Sc", 0.4408, 0.5845, 0.7468], ["O", 0.1952, 0.0584, 0.8654], ["O", 0.904, 0.5488, 0.9135], ["O", 0.7047, 0.2088, 0.8163], ["O", 0.7245, 0.1602, 0.9012], ["O", 0.1558, 0.3118, 0.9612], ["Ge", 0.5751, 0.4412, 0.9337], ["Sc", 0.3431, 0.8368, 0.9372], ["Sc", 0.5303, 0.8012, 0.8054], ["O", 0.1333, 0.1303, 0.9108], ["O", 0.7367, 0.4678, 0.7641], ["Sc", 0.2304, 0.1115, 0.8228], ["O", 0.2264, 0.4093, 0.871], ["Sc", 0.3177, 0.1213, 0.9002], ["O", 0.8361, 0.6886, 0.6544], ["O", 0.2894, 0.1431, 0.9591], ["O", 0.999, 0.598, 0.6945], ["Sc", 0.8249, 0.3187, 0.9287], ["O", 0.3128, 0.7875, 0.7022], ["O", 0.443, 0.3926, 0.762], ["O", 0.3226, 0.6557, 0.6551], ["O", 0.9432, 0.7427, 0.7331], ["O", 0.4767, 0.4678, 0.9602], ["O", 0.4764, 0.6015, 0.7978], ["Sc", 0.3543, 0.8445, 0.7508], ["O", 0.9931, 0.0127, 0.6525], ["Sc", 0.3315, 0.479, 0.6769], ["O", 0.4224, 0.1436, 0.8277], ["Sc", 0.8254, 0.8052, 0.9359], ["O", 0.3188, 0.6541, 0.9609], ["Sc", 0.6017, 0.5157, 0.7893], ["O", 0.2367, 0.44, 0.7607], ["O", 0.6808, 0.3513, 0.6549], ["Sc", 0.6065, 0.7357, 0.8877], ["O", 0.7299, 0.9235, 0.8126], ["O", 0.3449, 0.9532, 0.9025], ["O", 0.5238, 0.7952, 0.7576], ["O", 0.2261, 0.0938, 0.7797], ["O", 0.9379, 0.3575, 0.8577], ["Ge", 0.7764, 0.5973, 0.7366], ["Sc", 0.984, 0.7726, 0.686], ["O", 0.6775, 0.3734, 0.9543], ["Sc", 0.4903, 0.8254, 0.6789], ["O", 0.4947, 0.653, 0.7031], ["Sc", 0.321, 0.9795, 0.6882], ["O", 0.3429, 0.3297, 0.6987], ["O", 0.8961, 0.6044, 0.8553], ["O", 0.6978, 0.8478, 0.9604], ["O", 0.1564, 0.6635, 0.919], ["O", 0.9911, 0.9997, 0.9618], ["O", 0.9775, 0.3389, 0.7636], ["O", 0.9414, 0.1328, 0.8674], ["O", 0.6541, 0.8325, 0.654], ["O", 0.6868, 0.5189, 0.7039], ["Ge", 0.1621, 0.6304, 0.6787], ["O", 0.6502, 0.1434, 0.7569], ["Sc", 0.3414, 0.4948, 0.8328], ["Sc", 0.6682, 0.6695, 0.6768], ["Sc", 0.989, 0.9747, 0.8738], ["O", 0.4917, 0.8205, 0.9078], ["O", 0.132, 0.9759, 0.6982], ["O", 0.161, 0.8062, 0.9618]]}, "structure_after_r2scan": {"lattice_angstrom": [[9.567, 5.524, 0.0], [-9.567, 5.524, 0.0], [0.0, 0.0, 45.718]], "sites_fractional": [["Ga", 0.0086, 0.5026, 0.6109], ["Ga", 0.1675, 0.8314, 0.6162], ["Ga", 0.0002, 0.0014, 0.6128], ["Ga", 0.1671, 0.3313, 0.6126], ["Ga", 0.3327, 0.6669, 0.6131], ["Ga", 0.3344, 0.1647, 0.6157], ["Ga", 0.5019, 0.4997, 0.6132], ["Ga", 0.6657, 0.8344, 0.6127], ["Ga", 0.4974, 0.9991, 0.6163], ["Ga", 0.6686, 0.3353, 0.6143], ["Ga", 0.8366, 0.6698, 0.6143], ["Ga", 0.8329, 0.1712, 0.6137], ["N", 0.1713, 0.672, 0.5988], ["N", 0.3318, 0.9982, 0.601], ["N", 0.1704, 0.1653, 0.5993], ["N", 0.3358, 0.5021, 0.5996], ["N", 0.499, 0.8343, 0.5999], ["N", 0.5001, 0.332, 0.6004], ["N", 0.6686, 0.6677, 0.5997], ["N", 0.832, 0.0021, 0.5996], ["N", 0.6626, 0.1657, 0.6004], ["N", 0.8373, 0.5024, 0.6001], ["N", 0.0038, 0.8347, 0.6003], ["N", 0.0015, 0.3318, 0.5984], ["Ga", 0.1679, 0.6685, 0.5566], ["Ga", 0.333, 0.9996, 0.5581], ["Ga", 0.1678, 0.1663, 0.5571], ["Ga", 0.3338, 0.5005, 0.557], ["Ga", 0.4997, 0.8341, 0.5573], ["Ga", 0.4995, 0.3324, 0.5575], ["Ga", 0.6671, 0.6669, 0.5571], ["Ga", 0.8332, 0.0006, 0.557], ["Ga", 0.6654, 0.166, 0.5576], ["Ga", 0.8334, 0.5004, 0.5572], ["Ga", 0.0012, 0.8335, 0.5575], ["Ga", 0.0001, 0.3324, 0.5564], ["N", 0.0, 0.5, 0.5429], ["N", 0.1667, 0.8333, 0.5429], ["N", 0.0, 0.0, 0.5429], ["N", 0.1667, 0.3333, 0.5429], ["N", 0.3333, 0.6667, 0.5429], ["N", 0.3333, 0.1667, 0.5429], ["N", 0.5, 0.5, 0.5429], ["N", 0.6667, 0.8333, 0.5429], ["N", 0.5, 0.0, 0.5429], ["N", 0.6667, 0.3333, 0.5429], ["N", 0.8333, 0.6667, 0.5429], ["N", 0.8333, 0.1667, 0.5429], ["Ga", 0.0, 0.5, 0.5001], ["Ga", 0.1667, 0.8333, 0.5001], ["Ga", 0.0, 0.0, 0.5001], ["Ga", 0.1667, 0.3333, 0.5001], ["Ga", 0.3333, 0.6667, 0.5001], ["Ga", 0.3333, 0.1667, 0.5001], ["Ga", 0.5, 0.5, 0.5001], ["Ga", 0.6667, 0.8333, 0.5001], ["Ga", 0.5, 0.0, 0.5001], ["Ga", 0.6667, 0.3333, 0.5001], ["Ga", 0.8333, 0.6667, 0.5001], ["Ga", 0.8333, 0.1667, 0.5001], ["N", 0.1667, 0.6667, 0.4861], ["N", 0.3333, 1.0, 0.4861], ["N", 0.1667, 0.1667, 0.4861], ["N", 0.3333, 0.5, 0.4861], ["N", 0.5, 0.8333, 0.4861], ["N", 0.5, 0.3333, 0.4861], ["N", 0.6667, 0.6667, 0.4861], ["N", 0.8333, 1.0, 0.4861], ["N", 0.6667, 0.1667, 0.4861], ["N", 0.8333, 0.5, 0.4861], ["N", 0.0, 0.8333, 0.4861], ["N", 1.0, 0.3333, 0.4861], ["Ga", 0.1667, 0.6667, 0.4433], ["Ga", 0.3333, 1.0, 0.4433], ["Ga", 0.1667, 0.1667, 0.4433], ["Ga", 0.3333, 0.5, 0.4433], ["Ga", 0.5, 0.8333, 0.4433], ["Ga", 0.5, 0.3333, 0.4433], ["Ga", 0.6667, 0.6667, 0.4433], ["Ga", 0.8333, 1.0, 0.4433], ["Ga", 0.6667, 0.1667, 0.4433], ["Ga", 0.8333, 0.5, 0.4433], ["Ga", 0.0, 0.8333, 0.4433], ["Ga", 1.0, 0.3333, 0.4433], ["N", 0.0, 0.5, 0.4293], ["N", 0.1667, 0.8333, 0.4293], ["N", 0.0, 0.0, 0.4293], ["N", 0.1667, 0.3333, 0.4293], ["N", 0.3333, 0.6667, 0.4293], ["N", 0.3333, 0.1667, 0.4293], ["N", 0.5, 0.5, 0.4293], ["N", 0.6667, 0.8333, 0.4293], ["N", 0.5, 0.0, 0.4293], ["N", 0.6667, 0.3333, 0.4293], ["N", 0.8333, 0.6667, 0.4293], ["N", 0.8333, 0.1667, 0.4293], ["Ga", 0.0, 0.5, 0.3865], ["Ga", 0.1667, 0.8333, 0.3865], ["Ga", 0.0, 0.0, 0.3865], ["Ga", 0.1667, 0.3333, 0.3865], ["Ga", 0.3333, 0.6667, 0.3865], ["Ga", 0.3333, 0.1667, 0.3865], ["Ga", 0.5, 0.5, 0.3865], ["Ga", 0.6667, 0.8333, 0.3865], ["Ga", 0.5, 0.0, 0.3865], ["Ga", 0.6667, 0.3333, 0.3865], ["Ga", 0.8333, 0.6667, 0.3865], ["Ga", 0.8333, 0.1667, 0.3865], ["N", 0.1667, 0.6667, 0.3725], ["N", 0.3333, 1.0, 0.3725], ["N", 0.1667, 0.1667, 0.3725], ["N", 0.3333, 0.5, 0.3725], ["N", 0.5, 0.8333, 0.3725], ["N", 0.5, 0.3333, 0.3725], ["N", 0.6667, 0.6667, 0.3725], ["N", 0.8333, 1.0, 0.3725], ["N", 0.6667, 0.1667, 0.3725], ["N", 0.8333, 0.5, 0.3725], ["N", 0.0, 0.8333, 0.3725], ["N", 1.0, 0.3333, 0.3725], ["H", 0.3333, 1.0, 0.3502], ["H", 0.1667, 0.1667, 0.3502], ["H", 0.3333, 0.5, 0.3502], ["H", 0.5, 0.8333, 0.3502], ["H", 0.6667, 0.6667, 0.3502], ["H", 0.6667, 0.1667, 0.3502], ["H", 0.8333, 0.5, 0.3502], ["H", 0.0, 0.8333, 0.3502], ["H", 1.0, 0.3333, 0.3502], ["Ga", 0.9999, 0.4977, 0.0033], ["Ga", 0.1649, 0.8325, 0.0016], ["Ga", 0.9942, 0.9981, 0.0022], ["Ga", 0.1667, 0.3322, 0.0021], ["Ga", 0.3335, 0.6667, 0.0003], ["Ga", 0.3298, 0.1638, 0.9985], ["Ga", 0.4975, 0.4972, 0.9992], ["Ga", 0.6667, 0.8334, 0.9995], ["Ga", 0.5027, 0.9997, 0.999], ["Ga", 0.6645, 0.3378, 0.9963], ["Ga", 0.8366, 0.6669, 0.0015], ["Ga", 0.8293, 0.1672, 0.9978], ["N", 0.1662, 0.6658, 0.0153], ["N", 0.3344, 0.9998, 0.013], ["N", 0.1653, 0.1647, 0.0145], ["N", 0.3333, 0.4997, 0.0142], ["N", 0.5005, 0.8322, 0.014], ["N", 0.4977, 0.3296, 0.0128], ["N", 0.6669, 0.6648, 0.0131], ["N", 0.8301, 0.0031, 0.0143], ["N", 0.6651, 0.1718, 0.0124], ["N", 0.831, 0.4973, 0.0139], ["N", 0.9999, 0.8348, 0.0153], ["N", 0.9977, 0.3296, 0.0141], ["Ga", 0.1673, 0.6668, 0.0574], ["Ga", 0.3343, 0.0006, 0.0562], ["Ga", 0.1671, 0.1663, 0.0571], ["Ga", 0.3339, 0.5005, 0.0568], ["Ga", 0.5003, 0.8334, 0.0566], ["Ga", 0.5001, 0.3324, 0.0559], ["Ga", 0.6664, 0.6666, 0.0563], ["Ga", 0.8324, 0.0009, 0.0567], ["Ga", 0.6665, 0.168, 0.0557], ["Ga", 0.8318, 0.4988, 0.0569], ["Ga", 0.0002, 0.8336, 0.0576], ["Ga", 0.999, 0.3317, 0.057], ["N", 0.0, 0.5, 0.0708], ["N", 0.1667, 0.8333, 0.0708], ["N", 0.0, 0.0, 0.0708], ["N", 0.1667, 0.3333, 0.0708], ["N", 0.3333, 0.6667, 0.0708], ["N", 0.3333, 0.1667, 0.0708], ["N", 0.5, 0.5, 0.0708], ["N", 0.6667, 0.8333, 0.0708], ["N", 0.5, 0.0, 0.0708], ["N", 0.6667, 0.3333, 0.0708], ["N", 0.8333, 0.6667, 0.0708], ["N", 0.8333, 0.1667, 0.0708], ["Ga", 0.0, 0.5, 0.1136], ["Ga", 0.1667, 0.8333, 0.1136], ["Ga", 0.0, 0.0, 0.1136], ["Ga", 0.1667, 0.3333, 0.1136], ["Ga", 0.3333, 0.6667, 0.1136], ["Ga", 0.3333, 0.1667, 0.1136], ["Ga", 0.5, 0.5, 0.1136], ["Ga", 0.6667, 0.8333, 0.1136], ["Ga", 0.5, 0.0, 0.1136], ["Ga", 0.6667, 0.3333, 0.1136], ["Ga", 0.8333, 0.6667, 0.1136], ["Ga", 0.8333, 0.1667, 0.1136], ["N", 0.1667, 0.6667, 0.1276], ["N", 0.3333, 1.0, 0.1276], ["N", 0.1667, 0.1667, 0.1276], ["N", 0.3333, 0.5, 0.1276], ["N", 0.5, 0.8333, 0.1276], ["N", 0.5, 0.3333, 0.1276], ["N", 0.6667, 0.6667, 0.1276], ["N", 0.8333, 1.0, 0.1276], ["N", 0.6667, 0.1667, 0.1276], ["N", 0.8333, 0.5, 0.1276], ["N", 0.0, 0.8333, 0.1276], ["N", 1.0, 0.3333, 0.1276], ["Ga", 0.1667, 0.6667, 0.1704], ["Ga", 0.3333, 1.0, 0.1704], ["Ga", 0.1667, 0.1667, 0.1704], ["Ga", 0.3333, 0.5, 0.1704], ["Ga", 0.5, 0.8333, 0.1704], ["Ga", 0.5, 0.3333, 0.1704], ["Ga", 0.6667, 0.6667, 0.1704], ["Ga", 0.8333, 1.0, 0.1704], ["Ga", 0.6667, 0.1667, 0.1704], ["Ga", 0.8333, 0.5, 0.1704], ["Ga", 0.0, 0.8333, 0.1704], ["Ga", 1.0, 0.3333, 0.1704], ["N", 0.0, 0.5, 0.1844], ["N", 0.1667, 0.8333, 0.1844], ["N", 0.0, 0.0, 0.1844], ["N", 0.1667, 0.3333, 0.1844], ["N", 0.3333, 0.6667, 0.1844], ["N", 0.3333, 0.1667, 0.1844], ["N", 0.5, 0.5, 0.1844], ["N", 0.6667, 0.8333, 0.1844], ["N", 0.5, 0.0, 0.1844], ["N", 0.6667, 0.3333, 0.1844], ["N", 0.8333, 0.6667, 0.1844], ["N", 0.8333, 0.1667, 0.1844], ["Ga", 0.0, 0.5, 0.2272], ["Ga", 0.1667, 0.8333, 0.2272], ["Ga", 0.0, 0.0, 0.2272], ["Ga", 0.1667, 0.3333, 0.2272], ["Ga", 0.3333, 0.6667, 0.2272], ["Ga", 0.3333, 0.1667, 0.2272], ["Ga", 0.5, 0.5, 0.2272], ["Ga", 0.6667, 0.8333, 0.2272], ["Ga", 0.5, 0.0, 0.2272], ["Ga", 0.6667, 0.3333, 0.2272], ["Ga", 0.8333, 0.6667, 0.2272], ["Ga", 0.8333, 0.1667, 0.2272], ["N", 0.1667, 0.6667, 0.2412], ["N", 0.3333, 1.0, 0.2412], ["N", 0.1667, 0.1667, 0.2412], ["N", 0.3333, 0.5, 0.2412], ["N", 0.5, 0.8333, 0.2412], ["N", 0.5, 0.3333, 0.2412], ["N", 0.6667, 0.6667, 0.2412], ["N", 0.8333, 1.0, 0.2412], ["N", 0.6667, 0.1667, 0.2412], ["N", 0.8333, 0.5, 0.2412], ["N", 0.0, 0.8333, 0.2412], ["N", 1.0, 0.3333, 0.2412], ["H", 0.3333, 1.0, 0.2635], ["H", 0.1667, 0.1667, 0.2635], ["H", 0.3333, 0.5, 0.2635], ["H", 0.5, 0.8333, 0.2635], ["H", 0.6667, 0.6667, 0.2635], ["H", 0.6667, 0.1667, 0.2635], ["H", 0.8333, 0.5, 0.2635], ["H", 0.0, 0.8333, 0.2635], ["H", 1.0, 0.3333, 0.2635], ["O", 0.1972, 0.5337, 0.8153], ["Sc", 0.0652, 0.3202, 0.7256], ["Ge", 0.5282, 0.0817, 0.8167], ["Ge", 0.123, 0.5062, 0.7785], ["O", 0.465, 0.7112, 0.8525], ["O", 0.0108, 0.9778, 0.8266], ["O", 0.5526, 0.0037, 0.8501], ["O", 0.8144, 0.7151, 0.8053], ["Sc", 0.8407, 0.0289, 0.6746], ["Ge", 0.1389, 0.1551, 0.9476], ["O", 0.4684, 0.9688, 0.6561], ["O", 0.7811, 0.781, 0.8624], ["O", 0.7743, 0.9134, 0.9064], ["O", 0.8296, 0.2934, 0.7119], ["O", 0.0159, 0.3527, 0.9128], ["Sc", 0.1712, 0.4958, 0.9379], ["O", 0.8058, 0.1756, 0.9578], ["O", 0.2671, 0.3137, 0.8106], ["Sc", 0.39, 0.845, 0.8719], ["O", 0.6592, 0.9913, 0.708], ["Sc", 0.7644, 0.1556, 0.8577], ["O", 0.6573, 0.6198, 0.9164], ["Sc", 0.6737, 0.9939, 0.9323], ["O", 0.1673, 0.7224, 0.8626], ["O", 0.5071, 0.9791, 0.9592], ["O", 0.8303, 0.1898, 0.6536], ["Sc", 0.1649, 0.1642, 0.678], ["O", 0.2057, 0.671, 0.7629], ["O", 0.4821, 0.3186, 0.9081], ["O", 0.0438, 0.4997, 0.6499], ["O", 0.4419, 0.9256, 0.7963], ["O", 0.9034, 0.9433, 0.7648], ["O", 0.1476, 0.1985, 0.7415], ["Sc", 0.8627, 0.3844, 0.6728], ["O", 0.003, 0.8264, 0.902], ["Sc", 0.1153, 0.9844, 0.743], ["O", 0.1976, 0.3269, 0.6513], ["Sc", 0.7255, 0.8708, 0.7384], ["Sc", 0.5162, 0.3304, 0.6814], ["O", 0.6151, 0.4998, 0.8344], ["Ge", 0.0103, 0.6516, 0.9452], ["O", 0.525, 0.164, 0.7023], ["Sc", 0.7983, 0.3295, 0.7769], ["O", 0.5142, 0.503, 0.6541], ["O", 0.9961, 0.1625, 0.6986], ["O", 0.0024, 0.4965, 0.9617], ["Ge", 0.6616, 0.1504, 0.7192], ["O", 0.162, 0.8062, 0.6577], ["Ge", 0.2672, 0.2831, 0.7705], ["O", 0.967, 0.5105, 0.7967], ["O", 0.1765, 0.4952, 0.6997], ["O", 0.8764, 0.6819, 0.9612], ["Ge", 0.8717, 0.9004, 0.8019], ["O", 0.6673, 0.6637, 0.7524], ["O", 0.2885, 0.968, 0.7364], ["Ge", 0.0282, 0.6913, 0.8877], ["Ge", 0.0501, 0.3148, 0.8772], ["Ge", 0.7748, 0.6461, 0.8418], ["O", 0.8031, 0.8472, 0.7016], ["Sc", 0.0372, 0.5467, 0.8355], ["O", 0.344, 0.1568, 0.6571], ["Sc", 0.4453, 0.588, 0.7465], ["O", 0.2025, 0.0672, 0.8652], ["O", 0.901, 0.5533, 0.9135], ["O", 0.7098, 0.2116, 0.816], ["O", 0.7246, 0.1645, 0.9011], ["O", 0.1551, 0.3167, 0.9607], ["Ge", 0.577, 0.4472, 0.9336], ["Sc", 0.3418, 0.8405, 0.9365], ["Sc", 0.5326, 0.8043, 0.8053], ["O", 0.1351, 0.1394, 0.9103], ["O", 0.74, 0.4727, 0.7639], ["Sc", 0.2358, 0.1203, 0.8225], ["O", 0.2264, 0.4187, 0.8711], ["Sc", 0.3188, 0.126, 0.9009], ["O", 0.8385, 0.6956, 0.6541], ["O", 0.288, 0.1461, 0.9584], ["O", 0.0002, 0.6011, 0.6938], ["Sc", 0.8219, 0.3222, 0.9285], ["O", 0.3145, 0.7916, 0.7017], ["O", 0.4461, 0.3974, 0.7619], ["O", 0.3255, 0.6598, 0.6547], ["O", 0.946, 0.7482, 0.7324], ["O", 0.4778, 0.4728, 0.9599], ["O", 0.4807, 0.6052, 0.798], ["Sc", 0.3551, 0.848, 0.7507], ["O", 0.9946, 0.0182, 0.6524], ["Sc", 0.3348, 0.484, 0.6765], ["O", 0.4303, 0.1564, 0.8246], ["Sc", 0.825, 0.8104, 0.9354], ["O", 0.3147, 0.656, 0.9603], ["Sc", 0.6051, 0.5194, 0.7896], ["O", 0.2405, 0.4479, 0.7603], ["O", 0.6838, 0.356, 0.6545], ["Sc", 0.6092, 0.7419, 0.8869], ["O", 0.7327, 0.9256, 0.8116], ["O", 0.345, 0.9577, 0.9024], ["O", 0.5231, 0.7969, 0.7573], ["O", 0.2251, 0.0997, 0.7795], ["O", 0.9407, 0.3626, 0.8568], ["Ge", 0.7801, 0.6028, 0.7367], ["Sc", 0.9872, 0.7768, 0.6857], ["O", 0.6773, 0.3769, 0.9543], ["Sc", 0.4932, 0.8304, 0.679], ["O", 0.4966, 0.6564, 0.7028], ["Sc", 0.3239, 0.9845, 0.6879], ["O", 0.3468, 0.3351, 0.6982], ["O", 0.9062, 0.6139, 0.8556], ["O", 0.6964, 0.8505, 0.9601], ["O", 0.1517, 0.6676, 0.9177], ["O", 0.9903, 0.0036, 0.9612], ["O", 0.981, 0.3447, 0.7636], ["O", 0.9437, 0.1376, 0.8671], ["O", 0.6557, 0.8365, 0.6537], ["O", 0.6906, 0.5256, 0.7039], ["Ge", 0.1644, 0.6339, 0.6784], ["O", 0.6537, 0.1503, 0.7571], ["Sc", 0.3426, 0.5008, 0.8326], ["Sc", 0.6706, 0.675, 0.677], ["Sc", 0.9954, 0.9812, 0.8731], ["O", 0.4914, 0.825, 0.9077], ["O", 0.1349, 0.9808, 0.6979], ["O", 0.1566, 0.8062, 0.9615]]}, "definitions": "The barrier for holes is the channel's valence edge less the insulator's, and that for electrons is the insulator's conduction edge less the channel's. By our own rule, the glass's valence edge passes over one filled level for every 20 anions, which in oxides usually puts it 0.2 to 0.7 eV under the highest, and with nitrogen can put it further. Its conduction edge passes over up to as many empty levels that are spread over fewer than ten atoms.", "run_times": ["r²SCAN and HSE06 on the channel's crystal (4 atoms): 11 s on 16 vCPUs (Intel Xeon).", "melt, quench and vibrations of the glass with PET-MAD, 6 runs (106 atoms): 1,790 to 2,184 s each on 4 vCPUs (AMD EPYC).", "r²SCAN relaxation of the glass in the DFT code, 6 runs (106 atoms): 248 to 671 s each on 16 vCPUs (AMD EPYC, Intel Xeon).", "levels of the glass in the DFT code, once with HSE06 and twice with dielectric-dependent PBE0, 6 runs (106 atoms): 254 to 544 s each on 16 vCPUs (AMD EPYC, Intel Xeon).", "melt and quench of the insulator on the channel with PET-MAD, 10 runs (291 atoms): 584 to 1,786 s each on 16 vCPUs (AMD EPYC, Intel Xeon).", "r²SCAN relaxation of the stack in the DFT code, 10 runs (381 atoms): 307 to 1,155 s each on 16 vCPUs (AMD EPYC, Intel Xeon)."]}